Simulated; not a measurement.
{"reaction": "SeH(nPr) → SeH2 + propene", "what": "β-Hydride elimination from nPr in hydrido(propyl)selenium, in the gas", "ligands": {"nPr": "propyl"}, "about": "Each species is calculated as one uncharged molecule in vacuum, in its lowest form found, whatever its form in a real solid, liquid or vapour. Molecules are chosen to fill series, and some have never been made.", "series": ["β-Hydride elimination from nPr in MH(nPr), in the gas", "β-Hydride elimination from X in SeHX, in the gas"], "method": {"program": "The DFT code, in Gaussian basis sets, with all electrons and scalar relativity (X2C).", "structures": "Shapes, conformers and spins were searched with the learned potential OrbMol-v2. The lowest few of each spin were then relaxed in PBE0-D3(BJ), which also gave the harmonic vibrations. That used x2c-TZVPPall on C and H, and the energies' basis on other atoms.", "energies": "Single points on those structures, each with a search for lower electronic states, in x2c-TZVPPall (quadruple zeta from K on) with added diffuse functions, and with no counterpoise correction. Open shells are unrestricted, and so is a singlet where that lowers it. Each species has the spin that is lowest in ωB97M-V, which is the main method. ωB97M(2) is a double hybrid.", "CCSD(T)": "On restricted Hartree–Fock orbitals, in x2c-TZVPPall, plus MP2's change on going to x2c-QZVPPall with added diffuse functions. Hf to Hg instead have cc-pwCVTZ-PP and cc-pwCVQZ-PP, with core potentials. The valence is correlated, with any shells just under it, and the rest is frozen. It isn't extrapolated to a complete basis.", "thermal_terms": "An ideal gas at 1 bar, of rigid rotors with PBE0-D3(BJ)'s unscaled harmonic vibrations. The entropy of modes under about 100 cm⁻¹ is damped by Grimme's formula. Only one conformer counts, so entropies and free energies of floppy molecules are rough. All the methods share these terms, and the spin–orbit shift.", "charges_and_bond_orders": "Intrinsic charges and spin populations come from the DFT code's own form of intrinsic atomic orbitals, and bond orders are Wiberg–Mayer indices in similar orbitals.", "spin_orbit_coupling": "Only degenerate radicals' first-order lowering is counted, from their PBE0 orbitals, or for a free atom from the DFT code's built-in PBE atom."}, "check_against_measurements": "This kind of step is unchecked, as the check had no such case. On 16 measured enthalpies of reductive elimination (of H2, CH4, SiH4 or a halogen, mostly from groups 13 and 14), ωB97M-V is off by a mean of 11 kJ/mol (3.7%), and passes the marks that were set beforehand.", "check_of_the_search": "Of 139 random reactions that were searched again, with 2.5 times the effort and other random starts, 0 of 263 species and 2 of 32 saddles came out over 4 kJ/mol lower. The largest fall in a barrier was 41 kJ/mol (13%). The reaction enthalpies moved by a mean of 0.1 kJ/mol (0.04%). That leaves out 1 whose repeat hadn't ended.", "products_less_reactants": {"enthalpy_at_298_K_kJ_per_mol": {"ωB97M-V": 74.7, "PBE0-D3(BJ)": 87.1, "r²SCAN-D4": 77.8, "ωB97M(2)": 78.4, "CCSD(T)": 74.3}, "agreement": "The 5 values agree on its sign. They span 13 kJ/mol, or 17% of ωB97M-V's.", "its_parts_kJ_per_mol": {"ωB97M-V electronic energy": 92.9, "spin–orbit shift": 0.0, "PBE0-D3(BJ) zero-point energy": -22.6, "heating to 298 K": 4.4}, "PBE0-D3(BJ)_entropy_at_298_K_J_per_mol_K": 148, "ωB97M-V_Gibbs_energy_at_1_bar_kJ_per_mol": {"298 K": 31, "500 K": 0, "700 K": -30}, "D3(BJ)_dispersion's_part_of_PBE0's_value_kJ_per_mol": 8.1}, "barrier": {"path": "One step, in the reactant's spin, in which a hydrogen moves from the ligand's β carbon to the centre, through a four-membered ring. No other mechanism was searched, and one may be faster.", "search": "It's the lowest found in 16 tries with the learned potential OrbMol-v2, refined in PBE0-D3(BJ). It was followed downhill to both sides in PBE0-D3(BJ) too.", "check_against_measurements": "This reaction counts as unchecked, as the check had too few cases like it. A check on 9 measured activation energies (of β-hydride elimination from alkyls of B, Al and Ga, and of the decay of SiH4, Si2H6 and GeH4) missed its marks, as only 5 gave a saddle in PBE0. With ωB97M-V added for such saddles, 9 of the same cases give one, and ωB97M-V is off by a mean of 10 kJ/mol (6.3%), and most on Si2H6, whose saddle lies under its products. Its changes between like molecules are 83% off, and too few are clear for a verdict.", "from_the_separate_reactants_to_the_saddle_without_tunnelling": {"enthalpy_at_298_K_kJ_per_mol": {"ωB97M-V": 275.7, "PBE0-D3(BJ)": 256.6, "r²SCAN-D4": 240.0, "ωB97M(2)": 277.8, "CCSD(T)": 268.2}, "agreement": "The 5 values agree on its sign. They span 38 kJ/mol, or 14% of ωB97M-V's.", "its_parts_kJ_per_mol": {"ωB97M-V electronic energy": 297.7, "spin–orbit shift": 0.0, "PBE0-D3(BJ) zero-point energy": -23.2, "heating to 298 K": 1.2}, "PBE0-D3(BJ)_entropy_at_298_K_J_per_mol_K": 10, "ωB97M-V_Gibbs_energy_at_1_bar_kJ_per_mol": {"298 K": 273, "500 K": 271, "700 K": 268}, "D3(BJ)_dispersion's_part_of_PBE0's_value_kJ_per_mol": -0.7}, "saddle_in_PBE0-D3(BJ)": {"imaginary_wavenumber_cm⁻¹": 1685, "breaking": [{"bond": "C–H", "length_Å": 1.282, "order": 0.49}, {"bond": "Se–C", "length_Å": 2.811, "order": 0.49}], "forming": [{"bond": "Se–H", "length_Å": 1.956, "order": 0.36}], "moving_hydrogen's_intrinsic_charge_e": 0.22, "centre's_intrinsic_charge_e": -0.43, "atoms_Å": "Se 0.000 0.000 0.000; H 0.790 0.881 0.866; C 2.592 -2.912 -0.691; C 2.726 -1.481 -0.241; C 2.536 -0.427 -1.136; H 1.770 -3.017 -1.402; H 3.504 -3.266 -1.177; H 2.387 -3.569 0.154; H 1.574 -1.144 0.208; H 3.389 -1.284 0.598; H 2.844 0.583 -0.903; H 2.092 -0.582 -2.112"}}, "rates": {"method": "Transition-state theory for this one path, with no tunnelling or recrossing. It's capped where the step or its reverse would outrun the collisions of hard spheres 5 Å across. It's the forward rate alone, in the high-pressure limit, so a small molecule at a reactor's pressure can be far slower, and a surface far faster. The rates aren't checked against measurements, and an error of 10 kJ/mol changes one 8-fold at 300 °C. The methods share their entropies, whose error can be tenfold too, and isn't in the spread.", "200 °C": {"log10_of_the_rate_per_s": {"ωB97M-V": -16.9, "PBE0-D3(BJ)": -14.8, "r²SCAN-D4": -13.0, "ωB97M(2)": -17.1, "CCSD(T)": -16.1}, "spread_across_methods_in_powers_of_ten": 4.2, "in_ωB97M-V": {"set_by": "the saddle", "ΔH_kJ_per_mol": 277, "log10_of_the_prefactor_of_exp(−ΔH/RT)_per_s": 13.7}}, "300 °C": {"log10_of_the_rate_per_s": {"ωB97M-V": -11.5, "PBE0-D3(BJ)": -9.7, "r²SCAN-D4": -8.2, "ωB97M(2)": -11.7, "CCSD(T)": -10.8}, "spread_across_methods_in_powers_of_ten": 3.5, "in_ωB97M-V": {"set_by": "the saddle", "ΔH_kJ_per_mol": 277, "log10_of_the_prefactor_of_exp(−ΔH/RT)_per_s": 13.8}}, "400 °C": {"log10_of_the_rate_per_s": {"ωB97M-V": -7.7, "PBE0-D3(BJ)": -6.2, "r²SCAN-D4": -4.9, "ωB97M(2)": -7.8, "CCSD(T)": -7.1}, "spread_across_methods_in_powers_of_ten": 2.9, "in_ωB97M-V": {"set_by": "the saddle", "ΔH_kJ_per_mol": 278, "log10_of_the_prefactor_of_exp(−ΔH/RT)_per_s": 13.9}}}, "species": [{"species": "SeH(nPr)", "name": "hydrido(propyl)selenium", "formula": "C3H8Se", "spin": "singlet", "starts_relaxed": {"by the learned potential": 32, "by DFT, until clearly higher": 3}, "in_PBE0-D3(BJ)": {"bonds_to_the_centre": [{"ligand": "H", "count": 1, "distances_Å": {"Se–H": 1.467}, "bond_order": 0.98, "relaxed_force_constant_N_per_m": 344, "ligand's_intrinsic_charge_e": 0.06}, {"ligand": "nPr", "count": 1, "distances_Å": {"Se–C": 1.955}, "bond_order": 1.0, "relaxed_force_constant_N_per_m": 245, "ligand's_intrinsic_charge_e": -0.03}], "angles_degrees": {"C–Se–H": [95]}, "centre's_charge_e": {"intrinsic": -0.04, "Bader": 0.15}, "dipole_moment_D": 1.62, "highest_filled_level_eV": -6.44, "orbital_gap_eV": 6.06, "zero_point_energy_kJ_per_mol": 267.6, "entropy_at_298_K_J_per_mol_K": 335, "strongest_harmonic_infrared_bands_[cm⁻¹,km/mol]": [[1239, 20], [3045, 34], [3075, 18], [3120, 49], [3134, 20]], "atoms_Å": "Se 0.000 0.000 0.000; H 0.405 0.288 -1.380; C -1.668 3.963 0.127; C -0.641 2.851 -0.023; C -1.270 1.481 0.115; H -2.453 3.882 -0.629; H -1.204 4.945 0.021; H -2.148 3.926 1.108; H 0.149 2.961 0.724; H -0.151 2.927 -0.998; H -1.727 1.355 1.099; H -2.048 1.318 -0.631"}}, {"species": "SeH2", "name": "selenium dihydride", "formula": "H2Se", "spin": "singlet", "starts_relaxed": {"by the learned potential": 8, "by DFT, until clearly higher": 3}, "in_PBE0-D3(BJ)": {"bonds_to_the_centre": [{"ligand": "H", "count": 2, "distances_Å": {"Se–H": 1.464}, "bond_order": 0.99, "relaxed_force_constant_N_per_m": 351, "ligand's_intrinsic_charge_e": 0.09}], "angles_degrees": {"H–Se–H": [91]}, "centre's_charge_e": {"intrinsic": -0.17, "Bader": 0.18}, "dipole_moment_D": 0.64, "highest_filled_level_eV": -7.11, "orbital_gap_eV": 6.62, "zero_point_energy_kJ_per_mol": 35.6, "entropy_at_298_K_J_per_mol_K": 219, "strongest_harmonic_infrared_bands_[cm⁻¹,km/mol]": [[1059, 2], [2441, 8], [2455, 7]], "atoms_Å": "Se 0.000 0.000 0.000; H -1.178 -0.353 -0.796; H -0.634 1.249 0.429"}}, {"species": "propene", "name": "propene", "formula": "C3H6", "smiles": "C=CC", "spin": "singlet"}], "run_times": ["search over shapes, conformers and spins, with the learned potential OrbMol-v2, 3 runs (3 to 12 atoms): 10 to 42 s each on 4 vCPUs (AMD EPYC, Intel Xeon).", "PBE0-D3(BJ) relaxations and vibrations, in the DFT code, 3 runs (3 to 12 atoms): 12 to 187 s each on 4 vCPUs (AMD EPYC).", "single points in four functionals, with PBE0's charges and bond orders, in the DFT code, 4 runs (3 to 12 atoms): 9 to 179 s each on 4 vCPUs (AMD EPYC).", "CCSD(T) in a triple-zeta basis, and MP2 in a quadruple-zeta one, in the DFT code, 2 runs (12 atoms): 34 to 63 s each on 16 vCPUs (AMD EPYC).", "CCSD(T) in a triple-zeta basis, and MP2 in a quadruple-zeta one, in the DFT code (3 atoms): 4 s on 4 vCPUs (AMD EPYC).", "CCSD(T) in a triple-zeta basis, and MP2 in a quadruple-zeta one, in the DFT code (9 atoms): 7 s on 8 vCPUs (AMD EPYC).", "search for the saddle point, with the learned potential OrbMol-v2 (12 atoms): 208 s on 4 vCPUs (Intel Xeon).", "PBE0-D3(BJ) saddle search and vibrations, in the DFT code (12 atoms): 271 s on 4 vCPUs (AMD EPYC)."]}